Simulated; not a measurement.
{"formula": "VPd2Pt", "space_group": "P2_1/m", "property": "magnetic ordering temperature, exchange couplings and magnons", "method": {"name": "r²SCAN linear response, with a classical Monte Carlo", "program": "The DFT code and UppASD 6.0.2"}, "notes": ["The spins are turned slightly, with all the electrons free to relax, and the energy is mapped on E = −Σ J e·e over pairs of unit vectors, so a positive J favours parallel spins.", "The Curie–Weiss temperature is much rougher than an ordering temperature, and can have the wrong sign where couplings compete.", "A coupling's neighbours are the number of such pairs that an atom of its first site has, on average.", "The values leave out spin–orbit coupling.", "The remaining notes are on the crystal's structure and ground state.", "r²SCAN can give a metal moments that are too large, or that the real one lacks, and can choose the wrong order."], "caution": "Some of these results are doubtful; see the notes after them.", "structure": {"cell": {"a": 5.275, "b": 4.25, "c": 5.423, "beta": 103.9}, "sites": [["V", "2e", 0.1285, 0.25, 0.2781], ["Pd", "2e", 0.6353, 0.25, 0.4164], ["Pd", "2e", 0.6553, 0.25, 0.9123], ["Pt", "2e", 0.1292, 0.25, 0.7774]], "relaxed_in": "r²SCAN", "starting_structure": "a calculated one from the Alexandria database"}, "values": {"neel_temperature_K": 225, "mean_field_temperature_K": 348, "curie_weiss_temperature_K": -140, "model_keeps_the_order": true, "magnon_bandwidth_meV": 215, "fastest_magnon_speed_km_per_s": 67, "mean_spins_with_what_they_induce_μB": {"V": 1.23}, "chief_couplings": [{"pair": "V–V", "distance_Å": 3.67, "neighbours": 2, "spins": "opposed", "J_meV": -12.9}, {"pair": "V–V", "distance_Å": 3.7, "neighbours": 2, "spins": "opposed", "J_meV": -11.6}, {"pair": "V–V", "distance_Å": 4.25, "neighbours": 2, "spins": "parallel", "J_meV": -2.6}, {"pair": "V–V", "distance_Å": 4.6, "neighbours": 2, "spins": "opposed", "J_meV": -6.6}, {"pair": "V–V", "distance_Å": 5.42, "neighbours": 2, "spins": "parallel", "J_meV": 17.1}, {"pair": "V–V", "distance_Å": 5.89, "neighbours": 2, "spins": "opposed", "J_meV": -1.4}]}, "ground_state": {"method": "r²SCAN", "program": "dft", "energy_above_hull_meV_per_atom": 50, "magnetic_order": "antiferromagnetic"}, "notes_on_the_results": {"notes": ["In this calculation it is a metal.", "All of one atom's couplings add up to: V +90.0 meV. In such a sum each counts as positive where it favours this order. The model fades them out between 12 and 24 Å, and each sum is of the faded ones, though the chief couplings are given whole. In the model, parallel spins lie 63 meV per spin above this order, with the structure held.", "In the model this order is stable against every small turn, so no spiral, canting or other order lies lower.", "The magnons are from linear spin-wave theory without anisotropy. The long waves' speed in the slowest direction couldn't be settled. The higher magnons would be broadened by the electrons' spin flips.", "The response is on a k-mesh of 720 points, with a smearing of 0.1 eV.", "A metal's distant couplings converge slowly. In our test on 142 metals of up to 16 atoms, by the force theorem, a k-mesh 1.5 times as fine, with the couplings faded out by 36 Å, changed the mean-field temperature by a median 1%. It changed those stiffnesses and magnon speeds that we would give as values by a median 3%, and one in ten by over 14%, and it reversed the order's stability against small turns in 9 of the metals."]}, "run_times": {"this_property": ["r²SCAN single point (8 atoms, 120 k-points, spin-polarised, light settings): 30 s on 4 vCPUs (Intel Xeon).", "r²SCAN single point with exchange couplings (8 atoms, 720 k-points, spin-polarised): 9.4 min on 16 vCPUs (Intel Xeon).", "UppASD, classical Heisenberg Monte Carlo temperature scan with the model's ground state and spin waves (2 spins and 992 couplings per cell, supercells of some thousands of spins): 6.0 min on 2 vCPUs (AMD EPYC).", "Together these used 2.7 vCPU-hours."]}}